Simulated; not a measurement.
{"formula": "K2PbCl4F2", "space_group": "C2/m", "property": "electric field gradients and quadrupole couplings", "method": {"name": "r²SCAN+rVV10", "program": "dft", "known_error": "In our tests on 74 crystals, 83 quadrupole couplings of various elements lay typically 10% from the measured ones, and within 25% four times in five, though small ones can be far off."}, "notes": ["The gradients are for atoms at rest. Vzz is the tensor's principal value of largest size. A coupling is the size of eQVzz/h, for the isotope's tabulated quadrupole moment Q (Stone, IAEA, INDC(NDS)-0833, 2021).", "Spin–orbit coupling is left out, which can move the gradients at and beside Pb. In our tests it moved some heavy elements' by next to nothing, and Bi's in Bi₂Se₃ by over half.", "We haven't compared a gradient at Pb with measurement, so the known error doesn't cover it.", "The remaining notes are on the crystal's structure and ground state.", "The gap of a halide in r²SCAN+rVV10 is typically 25 to 35% too narrow, by our tests."], "caution": "The crystal's structure or ground state is in some doubt; see the notes after the results.", "values": {"sites": {"K": {"Vzz_1e21_V_per_m2": -1.74, "asymmetry": 0.2, "isotope": "39K", "quadrupole_coupling_size_MHz": 2.54, "highest_NQR_line_MHz": 1.28}, "Pb": {"Vzz_1e21_V_per_m2": -4.98, "asymmetry": 0.55}, "Cl": {"Vzz_1e21_V_per_m2": 16.9, "asymmetry": 0.04, "Vzz_axis": "towards a neighbouring Pb", "isotope": "35Cl", "quadrupole_coupling_size_MHz": 33.3, "highest_NQR_line_MHz": 16.7}, "F": {"Vzz_1e21_V_per_m2": 12.8, "asymmetry": 0.05}}}, "structure": {"cell": {"a": 11.234, "b": 6.991, "c": 6.972, "beta": 127.19}, "sites": [["K", "4i", 0.2526, 0, 0.7029], ["Pb", "2a", 0, 0, 0], ["Cl", "8j", 0.0399, 0.2539, 0.7888], ["F", "4i", 0.2258, 0, 0.3011]], "relaxed_in": "r²SCAN+rVV10", "starting_structure": "a calculated one from the Alexandria database"}, "ground_state": {"method": "r²SCAN+rVV10", "program": "dft", "energy_above_hull_meV_per_atom": 25, "magnetic_order": "none"}, "notes_on_the_results": {"notes": ["Among the atoms of Cl, Vzz lies along 2 different directions.", "By Löwdin's projections, Cl's p orbital along the axis of Vzz holds 1.61 electrons, and the two across it 1.94 each on average. These counts move charge from anions to cations, so they compare only between sites with like neighbours, and to about 0.03 electron. In our tests such counts followed large changes of a gradient, but not always those of about 10%.", "The remaining notes are on the crystal's structure and ground state.", "The crystal's relaxation moved far from the starting structure."]}, "run_times": {"this_property": ["r²SCAN+rVV10 single point with electric field gradients (9 atoms, 192 k-points): 20 s on 4 vCPUs (Intel Xeon).", "r²SCAN+rVV10 single point (9 atoms, 192 k-points): 42 s on 4 vCPUs (Intel Xeon).", "Together these used 4.1 vCPU-minutes."]}}